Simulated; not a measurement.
{"formula": "Y2ZnGa", "space_group": "P4/mmm", "property": "optical response and colour of a metal", "method": {"name": "r²SCAN", "program": "dft", "known_error": "In our tests on 21 metals, its reflectance near 633 nm missed the measured one by 4 percentage points in the median, but by 19 to 28 in copper, TiN and AuAl₂, and in an earlier test by 38 in VN."}, "notes": ["The spectrum is that of independent particles, without local fields or spin–orbit coupling. The free electrons' damping isn't calculated, but taken as 0.1 eV. The transitions between bands are smeared by 0.1 eV, and their lifetimes, which would smooth peaks and dips, are left out.", "A reflectance is a flat surface's at normal incidence, and the colour is that of its mirror reflection in daylight. They and ε are means over polarisations. The film is free-standing and has that mean ε, and the sunlight is AM1.5G. The sphere is far smaller than the wavelength, and a value for a range is a mean over photon energy.", "The lowest plasmon is taken as the first energy at which ε₁ rises through zero with an ε₂ under 2, or under 5 if that zero is sharp. The strongest peak of energy loss can lie far higher. Over 8 eV ε₁ often grazes zero, so the plasmon can be many eV wide, and another zero could have counted. Its energy hasn't been tested against measurement."], "caution": "The crystal's structure or ground state is in some doubt; see the notes after the results.", "values": {"unscreened_plasma_energy_of_free_electrons_eV": 4.14, "polarisation_of_plasmon_and_onset": "none, as they are those of the mean ε", "lowest_plasmon_eV": 13.31, "interband_onset_eV": null, "reflectance_percent": {"450 nm": 57, "550 nm": 56, "633 nm": 56, "650 nm": 56}, "permittivity_at_633_nm": {"ε1": 2.7, "ε2": 26}, "interband_ε2": {"0.5 eV": 3.4, "0.75 eV": 2.6, "1 eV": 11, "1.25 eV": 24, "1.5 eV": 31, "2 eV": 25, "3 eV": 15, "5 eV": 5.9}, "colour_CIELAB": {"L*": 80, "a*": 0, "b*": -1, "C*": 1}, "sunlight_absorbed_by_an_opaque_piece_percent": 45, "daylight_through_a_10_nm_film_percent": 19, "width_of_hyperbolic_range_eV": 0.0, "absorption_of_a_small_sphere_in_water_um2_per_um3": {"400 to 700 nm": 13, "700 to 1350 nm": 3.5}, "mean_interband_ε2_from_800_to_2500_nm": 14}, "structure": {"cell": {"a": 5.04, "c": 3.566}, "sites": [["Y", "2e", 0, 0.5, 0.5], ["Zn", "1a", 0, 0, 0], ["Ga", "1c", 0.5, 0.5, 0]], "relaxed_in": "r²SCAN", "starting_structure": "a calculated one from the Alexandria database"}, "ground_state": {"method": "r²SCAN", "program": "dft", "energy_above_hull_meV_per_atom": 39, "magnetic_order": "none"}, "notes_on_the_results": {"notes": ["The free electrons' plasma energy is 4.14 eV (4.1 across c and 4.2 along c). The mean ε₁ first rises through zero at 0.76 eV, but with an ε₂ of 6.5 that is too damped to count as a plasmon. The lowest zero that is sharp, or has little loss, is the plasmon at 13.31 eV. By axis, the lowest plasmons are: none under 8 eV (a zero at 0.76 eV is too damped) across c and 0.76 eV along c.", "Up to 8 eV, the mean ε₂ of the transitions between bands has local peaks of 31 at 1.6 eV and 6.7 at 6.4 eV. It is already over 1 at 0.3 eV, the lowest energy that is looked at, so no onset is given. A clear window, in which it stays under 1 just above the plasmon, is looked for only where the plasmon lies under 5 eV.", "Between 0.5 and 5 eV, a small sphere of it in water absorbs with its most prominent peak at 0.73 eV, where its cross-section for each volume is 12 μm² per μm³ and ε is −3.6 + 5.0i for the polarisation that absorbs most. By 5 eV that cross-section has risen further, to 88. The sphere's plasmon needs ε₁ near −3.5 and a small ε₂.", "From 2.14 eV to 2.32 eV, ε₁ is negative for one polarisation and positive for another. But to count as hyperbolic it has to be larger in size than ε₂ in both, and no such range is 0.05 eV wide. Within that stretch it comes nearest at 2.24 eV, where ε is 0.61 + 22i across c and −2.1 + 23i along c.", "The remaining notes are on the crystal's structure and ground state.", "Another structure of this formula, one from the Materials Project in space group Fm-3m, lies 9 meV per atom below the crystal."]}, "run_times": {"this_property": ["r²SCAN single point with independent-particle optics (4 atoms, 648 k-points, 324-point k-mesh for the optics, 61 bands, k·p interpolation between the k-points): 58 s on 4 vCPUs (Intel Xeon)."]}}